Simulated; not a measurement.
{"formula": "Ti3O5", "space_group": "P2/c", "property": "orbital make-up of the electronic states", "method": {"name": "r²SCAN+U (U = 1.4 eV on Ti), with Löwdin's projections of the states", "program": "our DFT code", "known_error": "In our tests on eleven compounds of Cr to Ni, VASP's U, which acts on other orbitals than our DFT code's, gave the d states 1 to 9 points more of the valence edge, in one made the lowest empty state another band's, and moved the d states' centre up by up to 0.4 eV and the anion's p down by up to 0.6 in the five where those were compared, while another choice of orbitals often changes a share by 10 to 60% of itself."}, "notes": ["Our DFT code projects the states on free atoms' orbitals, made orthogonal by Löwdin's method, and our own script averages over energy, so counts and shares are approximate.", "A shell's centre is the mean energy of the middle 80% of its filled states, over all its element's atoms, and its marks are the means around their 10% and 90% points. Its count includes its share of the bonds, so a formally empty shell has one too.", "What a shell has below the lowest energy that is counted, as in the 2s bands of N, O and F, is left out, so its count can be short.", "Energies are from the valence-band top, and states are counted down to −12 eV. A shell may have gaps between its marks, so its centre is a mean and needn't be a level. Weight in a distant band can pull a mark far out, and the centre too.", "The U lowers the filled states of the shell that it acts on and raises the empty ones, so these figures depend on its size.", "The shares of the highest filled and the lowest empty state are means over any states that are degenerate with them. Those within 0.3 eV can differ, since a flatter band nearby can outweigh that state.", "The rest of the states lies in shells that aren't named, such as most elements' outer s, or in no orbital, as between the atoms. Most metals' empty p shells aren't projected on, so their neighbours' counts and shares take in part of that weight.", "The remaining notes are on the crystal's structure and ground state.", "r²SCAN+U can choose the wrong magnetic order, or give one to a crystal that really has none.", "A U can give moments to a compound with one d electron that really has none, as it does the metal SrVO₃, and VO₂, whose ions really pair."], "caution": "The crystal's structure or ground state is in some doubt; see the notes after the results.", "structure": {"cell": {"a": 7.153, "b": 5.14, "c": 10.041, "beta": 108.79}, "sites": [["Ti", "4g", 0.1577, 0.2355, 0.3833], ["Ti", "4g", 0.2519, 0.2498, 0.7544], ["Ti", "4g", 0.3424, 0.2535, 0.1193], ["O", "2e", 0, 0.9426, 0.25], ["O", "2f", 0.5, 0.5398, 0.25], ["O", "4g", 0.1231, 0.3973, 0.1758], ["O", "4g", 0.2195, 0.0819, 0.5667], ["O", "4g", 0.2851, 0.4054, 0.9464], ["O", "4g", 0.396, 0.092, 0.3345]], "relaxed_in": "r²SCAN+U (U = 1.4 eV on Ti)", "starting_structure": "a measured one from the Crystallography Open Database"}, "values": {"filled_shells": {"Ti 3d": {"electrons_per_atom": 2.0, "centre_eV": -4.26, "lower_mark_eV": -6.9, "upper_mark_eV": -0.1}, "O 2p": {"electrons_per_atom": 5.0, "centre_eV": -5.12, "lower_mark_eV": -6.8, "upper_mark_eV": -3.5}}, "shares_within_0.3_eV_of_the_valence_band_top_percent": {"Ti 3d": 87, "O 2p": 12, "the rest": 1}, "shares_within_0.3_eV_of_the_conduction_band_bottom_percent": {"Ti 3d": 91, "O 2p": 7, "the rest": 2}, "shares_of_the_highest_filled_state_percent": {"Ti 3d": 84, "O 2p": 15, "the rest": 1}, "shares_of_the_lowest_empty_state_percent": {"Ti 3d": 92, "O 2p": 6, "the rest": 2}}, "ground_state": {"method": "r²SCAN+U", "program": "our DFT code", "energy_above_hull_meV_per_atom": 0, "magnetic_order": "antiferromagnetic"}, "notes_on_the_results": {"notes": ["The remaining notes are on the crystal's structure and ground state.", "Against the structure on which the magnetic orders were first compared, the lowest one's relaxation shifts atoms by up to 0.05 Å.", "The electrons with a U may settle in several states, and this is the lowest that a search found in this cell."]}, "run_times": {"this_property": ["Our DFT code, r²SCAN+U single point with density of states (32 atoms, 90 k-points, 528-point k-mesh for the density of states, spin-polarised): 6.4 min on 16 vCPUs (AMD EPYC)."]}}